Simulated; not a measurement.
{"formula": "Sb2Te3", "space_group": "R-3m", "property": "the optical frequencies, with the atoms that move in each", "method": {"name": "lattice dynamics at Γ, starting from the crystal as relaxed in SCAN", "program": "VASP 6.6.1", "run_in": "SCAN", "as_run": ["VASP calculated the vibrations at Γ from displacements in SCAN, for the relaxed crystal."], "in_general": "The harmonic frequencies at the zone centre of the primitive cell are calculated in the ground state's own method and magnetic order, for a metal or an insulator. They leave out the longitudinal shift, anharmonicity and the rest of the zone, so they can't show that a crystal is stable. Against 15 or more crystals' measurements, r²SCAN's and HSE06's highest frequency was typically 2 or 3% off, more if soft. Our DFT code gives the force constants, or VASP the forces on displaced atoms, from which our own scripts take them. The scripts impose the crystal's symmetry and the acoustic sum rule, and find the modes."}, "notes": ["VASP calculated the vibrations at Γ from displacements in SCAN, for the relaxed crystal."], "values": {"lowest_optical_vibration_at_Γ_in_cm⁻¹": 46, "highest_vibration_at_Γ_without_the_longitudinal_shift_in_cm⁻¹": 168}, "structure": {"cell": {"a": 4.295, "c": 31.827}, "sites": [["Sb", "6c", 0, 0, 0.3953], ["Te", "3a", 0, 0, 0], ["Te", "6c", 0, 0, 0.2181]], "relaxed_in": "SCAN", "starting_structure": "a measured one from the Crystallography Open Database"}, "notes_on_the_results": {"notes": ["Optical vibrations at Γ in cm⁻¹, each with the element that has the largest share of its kinetic energy: 46 (×2, 57% Sb), 65 (64% Te), 74 (×2, 61% Sb), 101 (×2, 100% Te), 113 (×2, 57% Te), 115 (99% Te), 154 (61% Sb), 168 (64% Sb). In a polar crystal these are the transverse frequencies.", "Each element's frequency in cm⁻¹, if one of its atoms moved in every primitive cell, all in step, with the other atoms held, as a root mean square over sites and directions: Sb 95 and Te 92. The root mean square of all the frequencies at Γ, with the three acoustic ones as zero, is 93 cm⁻¹."]}, "run_times": {"this_calculation": ["VASP, SCAN forces in one displaced cell for Γ phonons, 12 runs (5 atoms): from 2.2 min (338 k-points) to 9.1 min (968 k-points) on 16 vCPUs, summing to 60 min."]}}